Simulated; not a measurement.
{"formula": "La2MnO6", "space_group": "C2/c", "property": "phonon spectrum", "method": {"name": "harmonic phonons by finite displacements in r²SCAN+U", "program": "The DFT code for the forces and phonopy 4.13 for the interpolation, with our own scripts for the force constants and sums", "known_error": "In our tests of r²SCAN on magnetic insulators, mostly with a U, the highest optical frequency at Γ, without any longitudinal shift, was typically 1% from the measured one and at worst 35% (17 crystals), and the entropy, which lacks the spins' part, up to 22% too low (4)."}, "notes": ["The force constants are from frozen waves at 8 distinct wavevectors, on a superlattice that is at least 8 Å across.", "Its magnetic state has less symmetry than its space group, as has any distortion that comes with it, which can split modes, and where it makes two kinds of one named point, the softer is listed.", "The LO–TO splitting is from Born charges and ε∞ found by perturbation theory with PBEsol+U, on the crystal as relaxed in PBEsol+U, with a U of 3.9 eV on Mn, so the longitudinal modes and the highest frequency are less sure than the rest.", "The optical frequencies at Γ are without the shift of the longitudinal modes.", "On a superlattice under 10 Å across the displacements may be off by 5% or more, since it has few of the long waves on which they rest.", "The sums over the modes are given whether or not the crystal survives to each temperature, and leave out anharmonicity, thermal expansion and the spins' part.", "An instability between the calculated wavevectors could be missed, as could a weak one to a uniform strain.", "The Debye temperature is that of a Debye spectrum with the same mean frequency, and can lie far from the usual one, which rests on the sound waves.", "The dispersion's lines are in the reciprocal axes of the conventional cell, and run from Γ up to the wave that doubles the primitive cell. A point with * is interpolated, which is least sure for the lowest branches, and can make a real mode imaginary. At ζ = 0 the longitudinal modes have their shift for that direction. On a superlattice under 10 Å across, a low mode with * can be off by half or more, as one was in our test of HfVGe. The moments make some equivalent directions unlike. Each line is only one of those, and its indices don't say which.", "Wavevectors q are in the reciprocal axes of the conventional cell.", "The remaining notes are on the crystal's structure and ground state.", "In our tests on oxides, the gap in r²SCAN with a U missed measured ones by 0.5 eV on average, and was about as often too wide as too narrow.", "r²SCAN+U can choose the wrong magnetic order, or give one to a crystal that really has none."], "caution": "The crystal's structure or ground state is in some doubt; see the notes after the results.", "structure": {"cell": {"a": 14.524, "b": 4.365, "c": 8.439, "beta": 107.08}, "sites": [["La", "8f", 0.1689, 0.0073, 0.0844], ["Mn", "4e", 0, 0.4609, 0.25], ["O", "8f", 0.0012, 0.2366, 0.4067], ["O", "8f", 0.096, 0.3225, 0.7965], ["O", "8f", 0.2439, 0.4818, 0.622]], "relaxed_in": "r²SCAN+U (U = 1.7 eV on Mn)", "starting_structure": "a guess, made by putting other elements into another crystal's structure, and relaxing or resizing it with learned potentials"}, "values": {"has_imaginary_modes": false, "highest_frequency_cm-1": 945, "optical_frequencies_at_gamma_cm-1": [84, 87, 102, 103, 109, 114, 115, 124, 127, 129, 135, 142, 154, 156, 175, 176, 180, 184, 184, 187, 199, 261, 268, 279, 303, 321, 322, 336, 343, 346, 354, 359, 362, 363, 368, 371, 379, 379, 388, 408, 413, 443, 451, 818, 858, 865, 868, 878, 898, 902, 908], "highest_longitudinal_frequency_at_gamma_cm-1": 934, "frequencies_at_zone_boundary_cm-1": {"q = (1, 0, 0)": [48, 55, 76, 83, 86, 98, 101, 104, 106, 113, 119, 134, 135, 141, 143, 152, 155, 157, 172, 176, 185, 187, 197, 212, 262, 267, 283, 301, 325, 331, 332, 339, 343, 356, 360, 361, 362, 367, 375, 376, 394, 399, 406, 432, 457, 488, 818, 858, 865, 867, 899, 902, 909, 911], "q = (0, 0, 1/2)": [54, 54, 67, 67, 97, 97, 108, 108, 115, 115, 123, 123, 129, 129, 146, 146, 166, 166, 170, 170, 186, 186, 194, 194, 267, 267, 308, 308, 337, 337, 345, 345, 353, 353, 359, 359, 364, 364, 379, 379, 396, 396, 426, 426, 446, 446, 860, 860, 872, 872, 888, 888, 907, 907], "q = (1, 0, 1/2)": [55, 55, 71, 71, 83, 83, 104, 104, 120, 120, 127, 127, 132, 132, 157, 157, 166, 166, 170, 170, 186, 186, 191, 191, 267, 267, 309, 309, 330, 330, 338, 338, 341, 341, 358, 358, 370, 370, 381, 381, 398, 398, 418, 418, 453, 453, 858, 858, 871, 871, 887, 887, 908, 908], "q = (1/2, 1/2, 0)": [75, 85, 96, 100, 100, 105, 105, 107, 118, 127, 128, 135, 135, 139, 150, 153, 159, 178, 180, 187, 194, 198, 199, 205, 257, 258, 267, 270, 304, 314, 322, 322, 334, 349, 351, 351, 354, 358, 375, 378, 384, 420, 452, 468, 499, 499, 840, 854, 864, 868, 870, 872, 909, 945], "q = (1/2, 1/2, 1/2)": [85, 85, 88, 96, 101, 106, 107, 110, 119, 124, 126, 136, 142, 146, 158, 159, 166, 169, 176, 187, 189, 191, 199, 203, 267, 268, 270, 270, 299, 301, 311, 316, 337, 338, 351, 352, 356, 359, 374, 375, 404, 407, 476, 482, 486, 492, 842, 842, 866, 869, 870, 871, 929, 932]}, "dispersion_cm-1": {"(ζ, 0, 0)": {"ζ = 0": [0, 0, 0, 84, 87, 103, 103, 109, 114, 115, 124, 129, 135, 138, 142, 154, 156, 175, 175, 184, 184, 187, 199, 202, 261, 268, 279, 303, 322, 330, 337, 343, 346, 354, 359, 362, 363, 368, 379, 379, 382, 388, 408, 443, 451, 481, 818, 858, 865, 868, 898, 902, 906, 908], "ζ = 1/2*": [30, 35, 59, 81, 85, 96, 103, 103, 107, 118, 130, 131, 132, 141, 146, 151, 157, 167, 168, 182, 184, 186, 198, 209, 261, 267, 281, 301, 323, 330, 334, 345, 349, 350, 355, 361, 364, 368, 376, 377, 390, 396, 407, 441, 451, 485, 818, 858, 865, 868, 898, 903, 908, 909], "ζ = 1": [48, 55, 76, 83, 86, 98, 101, 104, 106, 113, 119, 134, 135, 141, 143, 152, 155, 157, 172, 176, 185, 187, 197, 212, 262, 267, 283, 301, 325, 331, 332, 339, 343, 356, 360, 361, 362, 367, 375, 376, 394, 399, 406, 432, 457, 488, 818, 858, 865, 867, 899, 902, 909, 911]}, "(0, ζ, 0)": {"ζ = 0": [0, 0, 0, 84, 90, 102, 103, 114, 115, 120, 124, 127, 129, 135, 142, 154, 156, 175, 175, 180, 184, 185, 187, 199, 268, 279, 297, 303, 321, 336, 342, 346, 354, 359, 362, 363, 368, 371, 379, 379, 381, 408, 413, 440, 443, 456, 818, 859, 865, 868, 878, 898, 908, 934], "ζ = 1/2*": [69, 96, 98, 99, 100, 100, 109, 109, 116, 120, 126, 135, 137, 142, 150, 151, 160, 175, 184, 187, 195, 197, 199, 204, 257, 258, 267, 270, 308, 309, 321, 322, 334, 351, 351, 354, 357, 359, 368, 378, 384, 419, 460, 462, 492, 505, 840, 854, 864, 868, 869, 874, 909, 945], "ζ = 1": [48, 55, 76, 83, 86, 98, 101, 104, 106, 113, 119, 134, 135, 141, 143, 152, 155, 157, 172, 176, 185, 187, 197, 212, 262, 267, 283, 301, 325, 331, 332, 339, 343, 356, 360, 361, 362, 367, 375, 376, 394, 399, 406, 432, 457, 488, 818, 858, 865, 867, 899, 902, 909, 911]}, "(0, 0, ζ)": {"ζ = 0": [0, 0, 0, 84, 87, 103, 106, 109, 115, 118, 124, 128, 129, 135, 142, 154, 165, 175, 175, 182, 184, 184, 187, 199, 261, 279, 303, 314, 322, 336, 343, 346, 354, 359, 362, 363, 368, 368, 379, 379, 388, 388, 408, 429, 443, 451, 858, 861, 865, 868, 886, 898, 902, 908], "ζ = 1/4*": [27, 35, 55, 75, 91, 93, 107, 110, 118, 120, 123, 128, 129, 137, 138, 148, 167, 170, 173, 176, 184, 184, 191, 198, 262, 275, 304, 313, 328, 336, 346, 349, 351, 352, 360, 364, 366, 367, 377, 379, 392, 397, 408, 437, 442, 448, 858, 862, 867, 870, 886, 894, 905, 908], "ζ = 1/2": [54, 54, 67, 67, 97, 97, 108, 108, 115, 115, 123, 123, 129, 129, 146, 146, 166, 166, 170, 170, 186, 186, 194, 194, 267, 267, 308, 308, 337, 337, 345, 345, 353, 353, 359, 359, 364, 364, 379, 379, 396, 396, 426, 426, 446, 446, 860, 860, 872, 872, 888, 888, 907, 907]}}, "density_of_states": {"bin_width_cm-1": 50, "percent_of_modes": [1, 9, 17, 17, 1, 7, 10, 14, 4, 5, 0, 0, 0, 0, 0, 0, 2, 9, 4]}, "mean_frequency_cm-1": 337, "mean_frequency_by_element_cm-1": {"La": 133, "Mn": 405, "O": 393}, "debye_temperature_of_the_mean_frequency_K": 646, "widest_gap_cm-1": 313, "branch_groups": [{"branches": 24, "range_cm-1": [0, 212], "kinetic_energy_percent": {"La": 48, "O": 40, "Mn": 12}}, {"branches": 22, "range_cm-1": [252, 505], "kinetic_energy_percent": {"O": 92}}, {"branches": 8, "range_cm-1": [818, 945], "kinetic_energy_percent": {"O": 78, "Mn": 22}}], "zero_point_energy_meV_per_atom": 62.6, "vibrational_free_energy_meV_per_atom": {"50 K": 62, "100 K": 60, "200 K": 49, "298 K": 29, "600 K": -69, "1000 K": -253}, "vibrational_entropy_J_per_K_mol_atoms": {"50 K": 1.8, "100 K": 6.6, "200 K": 15.7, "298 K": 22.9, "600 K": 38.0, "1000 K": 50.1}, "isochoric_heat_capacity_J_per_K_mol_atoms": {"50 K": 4.1, "100 K": 9.8, "200 K": 16.5, "298 K": 19.6, "600 K": 23.1, "1000 K": 24.2}, "isochoric_specific_heat_at_298_K_J_per_g_K": 0.411, "mean_on_site_force_constant_N_per_m": {"La": 176, "Mn": 870, "O": 202}, "rms_displacement_along_one_axis_at_298_K_Å": {"La": 0.077, "Mn": 0.079, "O": 0.107}, "rms_displacement_along_one_axis_at_0_K_Å": {"La": 0.033, "Mn": 0.039, "O": 0.063}, "rms_displacement_by_axis_at_298_K_Å": {"La": {"a": 0.084, "b": 0.075, "c": 0.073}, "Mn": {"a": 0.082, "b": 0.077, "c": 0.078}, "O": {"a": 0.111, "b": 0.109, "c": 0.099}}}, "ground_state": {"method": "r²SCAN+U", "program": "dft", "energy_above_hull_meV_per_atom": 87, "magnetic_order": "antiferromagnetic", "kind_of_order_is_decided_in_this_method": false}, "notes_on_the_results": {"notes": ["The zone's boundary is listed only where a wave doubles the cell. The softest mode there has 88% of its kinetic energy on La and 12% on O, and moves the atoms mostly along b.", "The forces are those of its calculated antiferromagnetic order at 0 K.", "The remaining notes are on the crystal's structure and ground state.", "The magnetic order is undecided, since the lowest states are too close to rank with confidence.", "The gap depends on the order: in r²SCAN+U and on the same k-points, another state, with a net moment of 1.0 μB per formula unit, has a gap that is 0.41 eV narrower."]}, "run_times": {"this_property": ["r²SCAN+U single point, 244 runs (spin-polarised): from 73 s (36 atoms, 144 k-points) to 5.0 min (72 atoms, 72 k-points) on 16 vCPUs, summing to 13 h.", "PBEsol+U single point, 4 runs (36 atoms, spin-polarised): from 12 s (18 k-points) to 69 s (96 k-points) on 16 vCPUs (AMD EPYC), summing to 2.2 min.", "PBEsol+U search for the lowest filling of the orbitals (36 atoms, 8 k-points, spin-polarised, light settings): 3.6 min on 4 vCPUs (AMD EPYC).", "PBEsol+U relaxation (36 atoms, 36 k-points, spin-polarised, 6 steps): 39 s on 16 vCPUs (AMD EPYC).", "PBEsol+U single point with band energies, 3 runs (36 atoms, 80 k-points, spin-polarised): from 46 s (bands at 30 k-points) to 1.7 min (bands at 162 k-points) on 16 vCPUs (AMD EPYC), summing to 3.5 min.", "PBEsol+U DFPT permittivity and Born charges with their ground state (36 atoms, 80 k-points, further k-points of its own for the field's response, spin-polarised): 5.0 min on 16 vCPUs (AMD EPYC).", "phonopy, phonon spectrum and thermal properties from given force constants (18 atoms): 21 s on 4 vCPUs (Intel Xeon).", "phonopy, phonon density of states from given force constants (18 atoms): 8 s on 4 vCPUs (Intel Xeon).", "phonopy, phonon dispersion from given force constants (18 atoms): 2 s on 4 vCPUs (Intel Xeon).", "Together these used 204 vCPU-hours."]}}